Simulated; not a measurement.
{"formula": "MgZn2N2", "space_group": "P-3m1", "property": "Seebeck coefficient against doping and temperature", "of": {"carriers": "electrons"}, "method": {"name": "Boltzmann equation at a constant relaxation time, on r²SCAN's bands with spin–orbit coupling", "program": "The DFT code and BoltzTraP2 26.3.1", "known_error": "In our tests on 18 doped crystals with gaps under 1 eV in r²SCAN, it missed 76 measured coefficients by 24 μV/K in the median, and nine in ten by under 100."}, "notes": ["BoltzTraP2 interpolated the bands from 140 k-points that symmetry leaves distinct, and misses further points near the edges by about 1 meV.", "Each mass is that of one parabolic band with as many electrons and the same conductivity or Seebeck coefficient. Those are of the electrons alone, and count the undoped crystal's own among them.", "The values without an axis are for grains of all orientations side by side.", "While one sign of carrier conducts, the coefficient depends on how the relaxation time changes with energy, and not on its length. The second set of values has scattering in proportion to the density of states, which in doped crystals missed measurements by more, nearly always falling short, and sometimes had the wrong sign.", "The highest power factor is sought among the dopings of 10¹⁷ to 10²¹ per cm³ that give the coefficient the carriers' own sign, and leave the Fermi level within 0.5 eV of the gap.", "Doping only moves the Fermi level in the static crystal's bands, which is crude at 10²¹ per cm³. Phonon drag and polarons are left out, and whether the crystal can be so doped or so heated isn't calculated."], "caution": "Some of these results are doubtful; see the notes after them.", "values": {"net_doping_per_cm3": [1e+18, 1e+19, 1e+20, 1e+21], "seebeck_coefficient_microvolt_per_K": {"300 K": [-216, -75, -24, null], "600 K": [-310, -139, -48, null], "900 K": [-322, -188, -71, null]}, "seebeck_coefficient_with_scattering_by_density_of_states_microvolt_per_K": {"300 K": [-162, -37, -4, null], "600 K": [-246, -81, -9, null], "900 K": [-280, -120, -17, null]}, "seebeck_coefficient_by_axis_microvolt_per_K": {"a": {"300 K": [-215, -74, -23, null], "600 K": [-307, -136, -46, null], "900 K": [-309, -185, -68, null]}, "c": {"300 K": [-219, -78, -25, null], "600 K": [-314, -143, -51, null], "900 K": [-344, -193, -75, null]}}, "conductivity_over_relaxation_time_1e18_per_ohm_m_s": {"300 K": [0.23, 2.0, 12, null], "600 K": [0.2, 1.8, 12, null], "900 K": [0.23, 1.7, 12, null]}, "conductivity_over_relaxation_time_by_axis_1e18_per_ohm_m_s": {"a": {"300 K": [0.22, 1.9, 11, null], "600 K": [0.19, 1.7, 11, null], "900 K": [0.22, 1.6, 10, null]}, "c": {"300 K": [0.24, 2.1, 14, null], "600 K": [0.22, 2.0, 14, null], "900 K": [0.25, 1.9, 14, null]}}, "undoped_seebeck_coefficient_microvolt_per_K": {"600 K": -442, "900 K": -287}, "undoped_seebeck_coefficient_with_scattering_by_density_of_states_microvolt_per_K": {"600 K": -536, "900 K": -344}, "undoped_seebeck_coefficient_by_axis_microvolt_per_K": {"a": {"600 K": -392, "900 K": -246}, "c": {"600 K": -540, "900 K": -365}}, "undoped_conductivity_over_relaxation_time_1e18_per_ohm_m_s": {"600 K": 0.0073, "900 K": 0.12}, "undoped_conductivity_over_relaxation_time_by_axis_1e18_per_ohm_m_s": {"a": {"600 K": 0.0073, "900 K": 0.12}, "c": {"600 K": 0.0074, "900 K": 0.12}}, "undoped_carriers_of_each_sign_per_cm3": {"600 K": 3.2e+16, "900 K": 5.8e+17}, "fermi_level_above_the_conduction_band_bottom_eV": {"300 K": [0.01, 0.13, 0.47, null], "600 K": [-0.05, 0.11, 0.46, null], "900 K": [-0.12, 0.07, 0.44, null]}, "conductivity_mass_in_electron_masses": {"300 K": [0.12, 0.14, 0.23, null], "600 K": [0.14, 0.15, 0.24, null], "900 K": [0.16, 0.17, 0.24, null]}, "seebeck_mass_in_electron_masses": {"300 K": [0.11, 0.12, 0.17, null], "600 K": [0.12, 0.13, 0.17, null], "900 K": [0.13, 0.13, 0.18, null]}, "highest_power_factor_over_relaxation_time_1e10_W_per_m_K2_s": {"300 K": 1.3, "600 K": 3.5, "900 K": 6.5}, "doping_at_that_power_factor_per_cm3": {"300 K": 3e+18, "600 K": 1e+19, "900 K": 3e+19}, "seebeck_coefficient_at_that_power_factor_microvolt_per_K": {"300 K": -130, "600 K": -132, "900 K": -128}, "gap_of_these_bands_eV": 0.68}, "structure": {"cell": {"a": 3.309, "c": 5.73}, "sites": [["Mg", "1a", 0, 0, 0], ["Zn", "2d", "1/3", "2/3", 0.3476], ["N", "2d", "1/3", "2/3", 0.7665]], "relaxed_in": "r²SCAN", "starting_structure": "a calculated one from the Alexandria database"}, "ground_state": {"method": "r²SCAN", "program": "dft", "energy_above_hull_meV_per_atom": 30, "magnetic_order": "none"}, "notes_on_the_results": {"notes": ["The undoped crystal's own electrons and holes change the coefficient by 10 μV/K or more up to 10¹⁸ per cm³ at 900 K, and the second set's often at heavier doping and lower temperature too. Those values hang on the gap, and on giving electrons and holes the same relaxation time. r²SCAN usually makes a gap too narrow. HSE06 gives these bands a gap of 1.45 eV.", "The bands have a gap of 0.68 eV, against a gap of 0.69 eV without spin–orbit coupling.", "Within 0.3 eV of their bottom, the conduction bands have minima at Γ (one valley).", "The undoped values hang on the gap, and the coefficient above all on the assumption that electrons and holes have the same relaxation time. At 600 K they hold only for a perfect crystal, since a real one's defects can outnumber so few carriers. At 300 K the gap is too wide for the sums to give them.", "A null Seebeck coefficient at one doping is where the Fermi level would lie over 0.5 eV beyond the gap, which wasn't calculated.", "The remaining notes are on the crystal's structure and ground state.", "At its size, the gap in r²SCAN is typically 20 to 40% too narrow, by our tests, and can be under half the real one."]}, "run_times": {"this_property": ["r²SCAN+SOC single point with band energies (5 atoms, 375 k-points, bands at 94 k-points): 8 s on 16 vCPUs (AMD EPYC).", "r²SCAN+SOC single point with band energies, 3 runs (5 atoms, 375 k-points): from 7 s (bands at 4 k-points) to 9 s (bands at 42 k-points) on 4 vCPUs (AMD EPYC), summing to 24 s.", "BoltzTraP2, band interpolation and Boltzmann transport (5 atoms, 6 bands, 140 irreducible k-points): 51 s on 4 vCPUs (AMD EPYC).", "BoltzTraP2, band interpolation and search for valleys (5 atoms, 6 bands, 140 irreducible k-points): 43 s on 4 vCPUs (AMD EPYC).", "Together these used 10 vCPU-minutes."]}}